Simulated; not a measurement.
{"formula": "BaMn2As2", "space_group": "I4/mmm", "property": "infrared spectrum", "method": {"name": "r²SCAN, from the harmonic vibrations at Γ and the Born charges, with those charges from Berry phases, and with the electronic permittivity in PBEsol+U (U = 3.9 eV on Mn)", "program": "dft", "known_error": "In our tests of r²SCAN on 200 measured infrared and Raman lines of 41 crystals, half of the frequencies were within 1.6% and nine in ten within 7%, soft ones worst, but no intensity was compared with a measurement; none of those tests was on a magnet."}, "notes": ["By symmetry, the optical modes are A1g + B1g + 2Eg, seen in Raman spectra alone; and 2A2u + 2Eu, seen in infrared spectra alone.", "The lines are at their harmonic, transverse frequencies. Stability away from Γ wasn't calculated. Intensities are areas, averaged over directions and for a mole of the formula as it's written. A relative one has the largest as 100, and is null where symmetry forbids the line. Brackets give the direction of the field that is absorbed. Only the main shares of the kinetic energy are given. A line with no motion named may still stretch bonds.", "The remaining notes are on the crystal's structure and ground state.", "r²SCAN can choose the wrong magnetic order, or give one to a crystal that really has none."], "caution": "Some of these results are doubtful; see the notes after them.", "structure": {"cell": {"a": 4.162, "c": 13.491}, "sites": [["Ba", "2a", 0, 0, 0], ["Mn", "4d", 0, 0.5, 0.25], ["As", "4e", 0, 0, 0.3593]], "relaxed_in": "r²SCAN", "starting_structure": "a calculated one from the Materials Project"}, "values": {"infrared_active_lines": 4, "strongest_line_cm-1": 212, "its_intensity_km_per_mol": 562, "total_intensity_km_per_mol": 967, "highest_polar_longitudinal_frequency_cm-1": 244, "lines": [{"frequency_cm-1": 67, "symmetry": "Eu (⊥ c)", "relative_intensity": 31, "raman_active": false, "kinetic_energy": "Ba 65%, As 18%, Mn 17%"}, {"frequency_cm-1": 92, "symmetry": "A2u (∥ c)", "relative_intensity": 32, "raman_active": false, "kinetic_energy": "Ba 65%, As 25%"}, {"frequency_cm-1": 113, "symmetry": "Eg", "relative_intensity": null, "raman_active": true, "kinetic_energy": "As 72%, Mn 28%"}, {"frequency_cm-1": 162, "symmetry": "B1g", "relative_intensity": null, "raman_active": true, "kinetic_energy": "Mn 100%"}, {"frequency_cm-1": 179, "symmetry": "A1g", "relative_intensity": null, "raman_active": true, "kinetic_energy": "As 100%"}, {"frequency_cm-1": 212, "symmetry": "Eu (⊥ c)", "relative_intensity": 100, "raman_active": false, "kinetic_energy": "Mn 55%, As 45%", "motion": "stretches Mn–As"}, {"frequency_cm-1": 221, "symmetry": "Eg", "relative_intensity": null, "raman_active": true, "kinetic_energy": "Mn 72%, As 28%", "motion": "stretches Mn–As"}, {"frequency_cm-1": 239, "symmetry": "A2u (∥ c)", "relative_intensity": 9, "raman_active": false, "kinetic_energy": "Mn 62%, As 37%", "motion": "stretches Mn–As"}]}, "ground_state": {"method": "r²SCAN", "program": "dft", "energy_above_hull_meV_per_atom": 0, "magnetic_order": "antiferromagnetic"}, "notes_on_the_results": {"notes": ["HSE06 gave no electronic permittivity. The response to a field didn't converge with the k-points of our usual mesh, and no finer one was run. So PBEsol stood in for HSE06, with a U of 3.9 eV on Mn. In our tests PBEsol+U's value was 8 to 34% above HSE06's in seven magnets, and 81% in one with a narrow gap, so it doesn't compare well with another crystal's in HSE06.", "The Born charges, as means over directions and each element's atoms, are 3.31 for Ba, 1.04 for Mn and −2.70 for As.", "The remaining notes are on the crystal's structure and ground state.", "Without a U, the gap in r²SCAN of a compound with moments on an open d shell can be several times too narrow."]}, "run_times": {"this_property": ["r²SCAN finite-difference Γ-point phonons with their ground state (5 atoms, 400 k-points, spin-polarised): 2.4 min on 16 vCPUs (AMD EPYC).", "r²SCAN single point with Berry-phase polarisation, 5 runs (5 atoms, 9×9×9 k-mesh, spin-polarised): 83 s to 2.2 min each on 4 vCPUs (AMD EPYC), summing to 9.8 min.", "r²SCAN single point with Berry-phase polarisation, 3 runs (5 atoms, 9×9×9 k-mesh, spin-polarised): 48 to 73 s each on 16 vCPUs (AMD EPYC), summing to 2.9 min.", "HSE06 single point (5 atoms, 64 k-points, spin-polarised): 15 s on 16 vCPUs (AMD EPYC).", "HSE06 DFPT permittivity and Born charges with their ground state (5 atoms, 64 k-points, spin-polarised): 21 min on 16 vCPUs (AMD EPYC).", "PBEsol+U single point, 2 runs (5 atoms, spin-polarised): 7 s (72 k-points) and 11 s (400 k-points) on 4 vCPUs (AMD EPYC).", "PBEsol+U single point with band energies, 3 runs (5 atoms, 400 k-points, spin-polarised): from 11 s (bands at 26 k-points) to 23 s (bands at 112 k-points) on 4 vCPUs (AMD EPYC), summing to 46 s.", "PBEsol+U DFPT permittivity and Born charges with their ground state (5 atoms, 400 k-points, 800-point k-mesh for the field's response in a reduced basis, spin-polarised): 2.8 min on 16 vCPUs (Intel Xeon).", "Together these used 8.5 vCPU-hours."]}}